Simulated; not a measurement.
{"formula": "Cr4Mn3", "space_group": "I4/mmm", "property": "relaxed structure and formation energy", "method": {"name": "r²SCAN", "program": "dft", "known_error": "On magnetic metals in our tests, it missed measured formation enthalpies by 0.08 eV per atom and volumes by 2% on average. Its competing phases and elements may have used any of our builds. Put on one zero, their energies agreed within 0.13 meV per atom in nine of ten, but about one magnetic run in fifty ended in another state."}, "notes": ["A learned potential took the relaxation's first steps, and DFT finished it. No distortion of lower symmetry was looked for, except any that an order of spins or orbitals brings, so the crystal may be unstable against one.", "The hull is built from a list of measured and predicted phases of these elements, in the same method. Most of those were relaxed by a learned potential and then loosely by DFT, which in a few left the potential's cell as it was.", "In our tests the cohesive energies of 22 transition metals missed by 0.4 eV per atom on average, and a compound carries its elements' errors in proportion.", "The states at the Fermi level are averaged over about 0.1 eV.", "A label such as Cr1 counts that element's sites, in the structure's order.", "The formation energy is relative to antiferromagnetic bcc Cr and antiferromagnetic δ-Mn (lower in r²SCAN than its usual form).", "Our list of phases has no other structure of this formula, so none was compared.", "r²SCAN puts the magnetic metals Cr, Fe and Co too low in energy beside many of their compounds, so one that has been made can seem unstable, most of all where that element is among its competing phases. In our tests, the formation energies of CoSb, Co₂P, Zr₂Co, HfCo₂, FeGe, FeSi and Cr₃Si lay about 0.1 to 0.2 eV per atom above measured ones, but those of Pt's alloys with Cr or Fe (CrPt₃, FePt, FePt₃ and Fe₃Pt) lay about as far below.", "r²SCAN can give a metal moments that are too large, or that the real one lacks, and can choose the wrong order.", "r²SCAN's large moments on Cr or Mn made several metals' volumes over 5% too large in our tests."], "structure": {"cell": {"a": 2.978, "c": 22.146}, "sites": [["Cr", "4e", 0, 0, 0.1391], ["Cr", "4e", 0, 0, 0.43], ["Mn", "2a", 0, 0, 0], ["Mn", "4e", 0, 0, 0.2888]], "relaxed_in": "r²SCAN", "before_relaxation": {"source": "a calculated one from the Alexandria database", "space_group": "I4/mmm", "cell": {"a": 2.848, "c": 19.936}, "sites": [["Cr", "4e", 0, 0, 0.1437], ["Cr", "4e", 0, 0, 0.4286], ["Mn", "2a", 0, 0, 0], ["Mn", "4e", 0, 0, 0.2896]]}}, "values": {"formation_energy_eV_per_atom": 0.025, "energy_above_hull_meV_per_atom": 25, "cohesive_energy_eV_per_atom": 3.35, "band_gap_eV": 0.0, "states_at_fermi_level_per_eV_per_atom": 0.4, "unenhanced_sommerfeld_coefficient_mJ_per_K2_per_mol_of_atoms": 0.95, "density_g_per_cm3": 6.3, "volume_Å3_per_atom": 14.03, "magnetic_order": "antiferromagnetic", "kind_of_order_is_decided_in_this_method": true, "net_moment_μB_per_formula_unit": 0.0, "dimensions_of_bonding": 3, "is_polar": false, "nearest_neighbours_Å": {"Cr–Cr": 2.6, "Cr–Mn": 2.61}, "neighbours": {"Cr1": "8 Cr (4 at 2.60 and 4 at 2.98 Å) and 4 Mn at 2.64 Å", "Cr2": "8 Cr (4 at 2.60 and 4 at 2.98 Å) and 4 Mn at 2.61 Å", "Mn1": "8 Cr at 2.61 Å and 4 Mn at 2.98 Å", "Mn2": "4 Cr at 2.64 Å and 8 Mn (4 at 2.72 and 4 at 2.98 Å)"}, "lowest_mixture_of_other_formulas": [{"formula": "Cr", "share_of_atoms": 0.571}, {"formula": "Mn", "share_of_atoms": 0.429}], "energy_above_that_mixture_meV_per_atom": 25}, "run_times": {"relaxation_and_ground_state": ["The learned potential PET-OMat, first guess at the structure, which DFT may not use (7 atoms): 9 s on 4 vCPUs (AMD EPYC).", "r²SCAN single point, 5 runs (7 atoms, spin-polarised): from 34 s (128 k-points) to 5.3 min (484 k-points, light settings) on 4 vCPUs (AMD EPYC), summing to 14 min.", "r²SCAN relaxation, 6 runs (spin-polarised): from 10 s (7 atoms, 400 k-points, 2 steps) to 62 s (14 atoms, 225 k-points, 18 steps) on 16 vCPUs (AMD EPYC), summing to 2.5 min.", "r²SCAN single point, 54 runs (spin-polarised): from 11 s to 29 s (both of those: 7 atoms, 484 k-points, light settings) on 4 vCPUs (AMD EPYC), summing to 18 min.", "r²SCAN single point, 16 runs (14 atoms, spin-polarised): from 7 s (256 k-points, light settings) to 16 s (576 k-points) on 16 vCPUs (AMD EPYC), summing to 3.0 min.", "r²SCAN single point with band energies (14 atoms, 576 k-points, bands at 126 k-points, spin-polarised): 29 s on 16 vCPUs (AMD EPYC).", "Together these used 3.7 vCPU-hours."]}}